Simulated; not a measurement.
{"formula": "Ga2Te3", "space_group": "Cc", "property": "point defect", "of": {"defect": "interstitial Te"}, "method": {"name": "HSE06 supercell at one k-point, with the atoms held where r²SCAN+rVV10 left them after a search in PBEsol, and corrected for its size", "program": "VASP 6.6.1, with our DFT code for the band gap and the permittivities, and pydefect 0.10.1 for the correction", "known_error": "This sort of defect wasn't checked systematically, but donors' levels deeper than 0.1 eV were 0.3 eV from measured ones on average, and anion vacancies' 0.5 eV."}, "notes": ["Charges from +2 to −2 were calculated, in a supercell of 50 atoms whose images lie 11.7 Å apart. There, at one mean-value k-point, away from Γ, VASP relaxed 19 defect structures with PBEsol, and then, with r²SCAN+rVV10, the best at each charge that the defect held. A relaxation stops, often at its first step in the second functional, once it is predicted to gain under 4 meV more in the first or 8 meV in the second, and that gain is counted. One that runs out of steps may have up to 50 meV left. The size correction (after Kumagai and Oba) uses a static permittivity of 12.0 to 15.3 by axis.", "Only its likeliest places were calculated, so a lower one may have been missed. Only the nearest neighbours are listed, so longer bonds may be left out.", "The remaining notes are on the crystal's structure and ground state.", "Without spin–orbit coupling, a narrow gap in r²SCAN+rVV10 of a compound of Sb, Te, Hg or Tl can be too wide as well as too narrow.", "With spin–orbit coupling a gap in r²SCAN+rVV10 is usually too narrow, so it needn't be nearer the real one than the gap without."], "caution": "Some of these results are doubtful; see the notes after them.", "structure": {"cell": {"a": 7.231, "b": 12.634, "c": 7.21, "beta": 108.83}, "sites": [["Ga", "4a", 0, 0.0866, 0], ["Ga", "4a", 0.0283, 0.2497, 0.5032], ["Te", "4a", 0.1275, 0.4176, 0.3581], ["Te", "4a", 0.1384, 0.2637, 0.8915], ["Te", "4a", 0.1697, 0.0772, 0.3873]], "relaxed_in": "r²SCAN+rVV10", "starting_structure": "a calculated one from the Materials Project"}, "values": {"host_band_gap_eV": 1.35, "stable_charges": [2, 0], "transition_levels": [{"charges": "+2/0", "above_valence_band_eV": 0.15, "below_conduction_band_eV": 1.2}]}, "ground_state": {"method": "r²SCAN+rVV10", "program": "our DFT code", "energy_above_hull_meV_per_atom": 0, "magnetic_order": "none"}, "notes_on_the_results": {"notes": ["VASP then ran HSE06 on five of the defect's structures and on the perfect cell, with the atoms held. Those are the states that were stable in r²SCAN or might become so, and the hybrid hasn't tested any other charge. The valence-band top is the perfect cell's highest level, moved by r²SCAN's step from its k-point to the true top, and the gap of 1.3 eV is HSE06's by our DFT code. These values leave out spin–orbit coupling, which narrows the ground state's gap by 0.16 eV.", "As the Fermi level rises through the gap, the defect's charge goes from +2 to 0. (+2/0) lies 0.15 eV above the valence-band top and 1.20 eV below the conduction-band bottom. It takes more than one electron at once (negative U), and there the charge +1 lies 0.14 eV higher. No negative state was found to be stable in the gap (though the crossing (0/−2) lies only 0.02 eV inside the conduction band).", "Counting from the valence-band top, the study from r²SCAN+rVV10's energies, in the same gap, has (+2/0) at 0.04 eV; (0/−2) at 1.26 eV.", "At a charge of 0, it has 1 Ga at 2.73 Å and 2 Te at 2.80 to 3.04 Å, and one Te atom has moved 1.3 Å away from it. At a charge of +2, it has 4 Te at 2.84 to 3.20 Å, and 2 Te atoms have moved 0.8 to 1.0 Å off their sites.", "That near the valence-band top, and at so high a charge, (+2/0) may not lie in the gap at all, given the error of the correction for the cell's size."]}, "run_times": {"this_property": ["Our DFT code, r²SCAN single point, 2 runs (10 atoms): 14 s (36 k-points) and 27 s (5×5×5 k-mesh) on 4 vCPUs (AMD EPYC).", "Our DFT code, r²SCAN single point with band energies (10 atoms, 36 k-points, bands at 79 k-points): 18 s on 16 vCPUs (AMD EPYC).", "Our DFT code, r²SCAN single point with band energies, 3 runs (10 atoms): from 18 s (4×4×4 k-mesh, bands at 4 k-points) to 26 s (36 k-points, bands at 46 k-points) on 4 vCPUs (AMD EPYC), summing to 68 s.", "Our DFT code, HSE06 single point with band energies (10 atoms, 60 k-points, bands at 5 k-points): 5.0 min on 16 vCPUs (AMD EPYC).", "Our DFT code, r²SCAN DFPT Γ-point phonons, permittivity and Born charges with their ground state (10 atoms, 80 k-points, 6×6×6 k-mesh for the density and further k-points of its own for the field's response): 3.9 min on 16 vCPUs (AMD EPYC).", "pydefect, finite-size charge corrections, 21 runs: 1 to 3 s each on 4 vCPUs, summing to 47 s.", "Its runs, timed or not, include those on the perfect crystal, and the semilocal search for the defect's structures."]}}